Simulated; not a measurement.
{"material": "amorphous In₅₇Mg₃₀Al₁₃ oxide", "nominal_atomic_percent": {"Al": 5.53, "In": 24.26, "Mg": 12.77, "O": 57.45}, "how_its_cells_were_made": "The learned potential PET-MAD-S 1.6 cooled 6 melts of about 101 atoms (starting temperature 3000 to 3400 K) at 65 to 75 K/ps, with its pressure corrected to DFT's, to 45% of their starting temperature, and then to 300 K in a few ps. VASP, in r²SCAN+rVV10 without spin, then relaxed each glass's atoms and volume at 0 K. Springs kept the hot anions from pairing. So fast a quench leaves more disorder than a real glass has, and the composition may really crystallise or unmix.", "cell": "Number 3 of 6. One cell's values scatter about the glass's.", "atoms_in_the_cell": {"Al": 6, "In": 24, "Mg": 13, "O": 58}, "structure": {"method": "A learned potential's quench, last relaxed in r²SCAN+rVV10 by our DFT code.", "cubic_cell_side_angstrom": 10.802, "positions_angstrom": {"Al": [[4.06, 3.83, 9.4], [5.32, 3.52, 3.81], [5.81, 0.99, 5.67], [1.65, 3.78, 7.65], [7.06, 9.24, 7.72], [1.43, 7.67, 0.89]], "In": [[6.99, 9.04, 10.59], [6.16, 3.45, 0.84], [8.94, 1.79, 6.4], [8.65, 3.92, 9.49], [9.93, 9.31, 5.62], [4.52, 8.83, 2.05], [1.87, 4.11, 3.46], [4.25, 0.46, 8.8], [4.09, 8.78, 6.12], [1.53, 6.88, 6.23], [6.3, 6.1, 9.22], [1.02, 3.29, 0.62], [10.04, 9.03, 9.5], [10.18, 6.62, 3.78], [1.93, 9.37, 3.58], [2.88, 1.5, 5.91], [1.47, 9.89, 7.53], [1.88, 0.14, 0.58], [9.53, 9.1, 1.89], [7.54, 5.19, 5.71], [6.8, 0.73, 2.57], [10.78, 1.35, 3.48], [6.92, 8.71, 4.79], [7.09, 6.22, 2.23]], "Mg": [[6.94, 1.6, 8.77], [4.69, 6.45, 4.03], [1.02, 5.72, 9.56], [4.26, 4.93, 6.48], [3.54, 8.12, 9.56], [10.41, 4.5, 6.05], [3.52, 1.55, 2.75], [9.37, 6.82, 7.85], [0.1, 1.58, 8.66], [3.55, 5.71, 1.26], [9.13, 1.26, 0.45], [8.81, 3.57, 3.06], [9.49, 6.16, 0.61]], "O": [[10.25, 6.96, 9.69], [10.77, 3.2, 2.63], [2.0, 2.01, 4.06], [4.79, 8.58, 4.16], [5.09, 6.78, 2.02], [6.78, 6.67, 4.31], [10.19, 0.57, 5.29], [7.43, 5.17, 10.8], [8.7, 1.52, 2.42], [2.61, 7.88, 2.2], [0.68, 8.09, 4.64], [10.38, 4.49, 10.44], [2.25, 3.84, 9.32], [0.88, 5.4, 7.57], [0.37, 10.38, 2.49], [8.9, 3.53, 5.13], [4.73, 5.08, 8.33], [6.91, 1.75, 6.75], [10.74, 7.36, 1.78], [6.18, 9.92, 1.48], [5.71, 4.42, 5.34], [7.9, 5.3, 7.98], [8.07, 8.23, 8.76], [8.08, 7.69, 1.06], [0.9, 9.17, 0.05], [3.45, 10.02, 10.2], [2.82, 8.34, 7.74], [5.98, 8.22, 6.8], [6.6, 0.0, 4.45], [3.52, 6.62, 5.67], [10.46, 10.57, 8.2], [5.33, 2.15, 2.28], [4.62, 0.12, 6.68], [5.01, 2.33, 9.18], [0.83, 5.33, 4.75], [6.43, 10.45, 8.9], [2.41, 6.81, 10.5], [2.31, 10.15, 5.53], [9.05, 5.45, 2.52], [4.56, 4.48, 0.14], [4.71, 2.0, 4.7], [0.18, 1.48, 10.63], [9.34, 6.26, 5.86], [8.08, 9.71, 6.39], [7.56, 2.33, 10.63], [2.95, 3.52, 6.55], [2.57, 2.01, 1.12], [6.79, 4.1, 2.82], [0.24, 2.88, 7.12], [8.87, 10.14, 0.17], [0.04, 8.19, 7.2], [5.43, 7.79, 9.95], [8.91, 2.11, 8.49], [8.89, 8.62, 3.84], [2.27, 1.0, 7.96], [3.23, 10.48, 2.4], [3.94, 4.56, 3.33], [1.76, 5.0, 1.58]]}}, "density": {"method": "The volume that VASP's r²SCAN+rVV10 gave after the learned potential's quench.", "known_error": "It was 4% from the measured density (root mean square) in 45 oxide glasses and dense films.", "g_per_cm3": 5.48}, "thermal_conductivity": {"method": "Calculated by the harmonic theory of Allen and Feldman, in r²SCAN+rVV10 without spin, by our plane-wave PAW DFT code. That relaxed the cell's atoms again at its volume, to 0.003 eV/Å, and found its force constants by perturbation theory, at 500 eV and Γ. They were interpolated to 4×4×4 wavevectors, with the long-ranged forces of the Born charges. A mode's diffusivity sums its couplings to the others by the heat flux, and we gave that sum's delta function a Gaussian's standard deviation of 1.1 meV, which is four spacings of the lower half of the modes. The modes have Bose–Einstein statistics, and the structure is frozen at every temperature. Anharmonicity, the long free paths of sound waves, any electrons' heat and a film's interfaces are left out.", "known_error": "It usually reads low, and it failed its check on films. For about 55 bulk oxide glasses at room temperature, it gave a median 0.8 of the measured value, and 0.65 to 1.1 for eight in ten. About a quarter of those were measured as diffusivities, which we multiplied by our own heat capacities. For 19 oxide and nitride films the median was 0.8 too, but that range was 0.5 to 1.6, and it predicted the changes between one laboratory's films no better than assuming none. In–Zn and In–Ga–Zn oxides read 0.45 to 0.75, and no oxide of Hf or Zr could be checked. Other temperatures are nearly unchecked, and the cold values can be much lower still, as Si₃N₄'s was at 100 K.", "at_300_k_w_per_m_k": 0.795, "along_x_y_and_z_at_300_k_w_per_m_k": [0.803, 0.783, 0.8], "by_temperature_w_per_m_k": {"100 K": 0.403, "150 K": 0.558, "200 K": 0.668, "250 K": 0.743, "300 K": 0.795, "400 K": 0.858, "500 K": 0.892, "600 K": 0.912}}, "dielectric_response": {"method": "Perturbation theory in r²SCAN+rVV10 by our DFT code, on a shifted 2×2×2 mesh, with the ions' part from the harmonic modes at Γ. One soft mode can dominate that part in a cell.", "known_error": "These weren't themselves checked against measurements. In 356 oxide cells both constants were a median 2% above those of a method in VASP, whose static constant erred by about 25% against measured oxides. That one was 1.6 to 1.8 times too high for five of nine films with much La or Zr, and only 0.4 to 0.6 of the four highest measured constants, those of Nb₂O₅, SrTa₂O₆, LaLuO₃ and a bismuth borate.", "electronic_dielectric_constant": 3.82, "static_dielectric_constant": 13.8, "mean_born_charges_e": {"Al": 2.7, "In": 3.13, "Mg": 2.04, "O": -2.03}}, "run_times": ["r²SCAN+rVV10 relaxation, perturbation theory with a field and Allen–Feldman sums in our DFT code (101 atoms): 519 s on 16 vCPUs (AMD EPYC)."]}